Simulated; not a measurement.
{"material": "amorphous Si₇₈B₁₃Ca₉ oxynitride with 71% N", "nominal_atomic_percent": {"B": 5.5, "Ca": 3.81, "N": 40.94, "O": 16.72, "Si": 33.03}, "how_its_cells_were_made": "The learned potential PET-MAD-S 1.6 cooled 6 melts of about 99 atoms (starting temperature 4100 to 4300 K) at 110 to 120 K/ps, with its pressure corrected to DFT's, to 45% of their starting temperature, and then to 300 K in a few ps. VASP, in r²SCAN+rVV10 without spin, then relaxed each glass's atoms and volume at 0 K. Springs kept the hot anions from pairing. So fast a quench leaves more disorder than a real glass has, and the composition may really crystallise or unmix.", "caution": "Some of these results are doubtful; see the notes after them.", "cells": 6, "density": {"method": "The volume that VASP's r²SCAN+rVV10 gave after the learned potential's quench.", "known_error": "It was 4% from the measured density (root mean square) in 45 oxide glasses and dense films.", "g_per_cm3": 2.79}, "thermal_conductivity": {"method": "Calculated by the harmonic theory of Allen and Feldman, in r²SCAN+rVV10 without spin, by our plane-wave PAW DFT code. That relaxed each cell's atoms again at its volume, to 0.003 eV/Å, and found its force constants by perturbation theory, at 500 eV and Γ. They were interpolated to 4×4×4 wavevectors, with the long-ranged forces of the Born charges. A mode's diffusivity sums its couplings to the others by the heat flux, and we gave that sum's delta function a Gaussian's standard deviation of 1.7 to 1.9 meV, which is four spacings of the lower half of the modes. The modes have Bose–Einstein statistics, and the structure is frozen at every temperature. Anharmonicity, the long free paths of sound waves, any electrons' heat and a film's interfaces are left out.", "known_error": "It usually reads low, and it failed its check on films. For about 55 bulk oxide glasses at room temperature, it gave a median 0.8 of the measured value, and 0.65 to 1.1 for eight in ten. About a quarter of those were measured as diffusivities, which we multiplied by our own heat capacities. For 19 oxide and nitride films the median was 0.8 too, but that range was 0.5 to 1.6, and it predicted the changes between one laboratory's films no better than assuming none. In–Zn and In–Ga–Zn oxides read 0.45 to 0.75, and no oxide of Hf or Zr could be checked. Other temperatures are nearly unchecked, and the cold values can be much lower still, as Si₃N₄'s was at 100 K.", "numerical_tests": "In tests on three to fourteen oxide cells each, other k-points, a higher cutoff or HSE06 moved the value at 300 K by under 2%. Twice the atoms moved Al₂O₃'s by 2%, and SiO₂'s by −1 ± 8%. VASP's force constants, with our own sum, agreed within 3% in two cells.", "cautions": ["Some of these results are doubtful; see the notes after them."], "at_300_k_w_per_m_k": 1.13, "its_standard_error_over_the_cells": 0.03, "by_cell_at_300_k_w_per_m_k": {"1": 1.08, "2": 1.12, "3": 1.21, "4": 1.04, "5": 1.17, "6": 1.17}, "thermal_diffusivity_at_300_k_mm2_per_s": 0.571, "by_temperature_w_per_m_k": {"100 K": 0.444, "150 K": 0.693, "200 K": 0.883, "250 K": 1.02, "300 K": 1.13, "400 K": 1.28, "500 K": 1.37, "600 K": 1.43}, "notes_on_the_results": {"cautions": ["In cell 3, some interpolated modes away from Γ are imaginary, and are left out.", "In cells 3, 4 and 6, halving or doubling the Gaussian changes the value at 100 K by 12 to 18%."]}}, "minimum_thermal_conductivity": {"method": "Cahill and Pohl's formula, for comparison, with the speeds of sound from Voigt's averages of VASP's r²SCAN+rVV10 elastic constants. For those a learned potential proposed how the ions follow a strain.", "known_error": "For about 75 oxides and nitrides, the value at 300 K was a median 1.0 times the measured one, and 0.7 to 1.6 for eight in ten. Such cells' Young's moduli average about a fifth under the measured ones, so the speeds are probably a tenth low.", "longitudinal_and_transverse_speeds_km_per_s": [8.55, 4.9], "at_300_k_w_per_m_k": 1.4, "at_high_temperature_w_per_m_k": 2.0}, "thermodynamics": {"method": "Our harmonic sums over the same r²SCAN+rVV10 modes of our DFT code, at constant volume.", "known_error": "They weren't checked against measurements. They leave out anharmonicity, expansion, the glass transition and the configurational entropy.", "heat_capacity_j_per_g_k": {"100 K": 0.201, "150 K": 0.352, "200 K": 0.489, "250 K": 0.609, "300 K": 0.711, "400 K": 0.866, "500 K": 0.97, "600 K": 1.04}, "vibrational_entropy_at_300_k_j_per_k_and_mole_of_atoms": 11.5, "zero_point_energy_mev_per_atom": 110.0}, "vibrations": {"method": "Our sums over the same harmonic r²SCAN+rVV10 modes and Allen–Feldman diffusivities of our DFT code, with the cells pooled. A participation ratio is 1 where all atoms share a mode's energy equally.", "known_error": "They weren't checked against measurements. In four cells of various glasses, VASP's wavenumbers agreed within about 5 cm⁻¹ (root mean square). So small a cell describes the lowest band poorly, and overstates a localised mode's participation ratio.", "columns": ["per cent of the modes", "their mean diffusivity in mm²/s", "per cent of the conductivity at 300 K", "their mean participation ratio at Γ", "per cent of the infrared intensity at Γ, by the Born charges of every cell"], "by_wavenumber_per_cm": {"0 to 100": [2.3, 1.313, 9.1, 0.13, 0.2], "100 to 200": [9.5, 0.776, 21.8, 0.34, 1.1], "200 to 300": [11.5, 0.711, 22.6, 0.45, 1.4], "300 to 400": [12.4, 0.614, 18.8, 0.48, 3.0], "400 to 500": [11.2, 0.489, 11.8, 0.45, 5.6], "500 to 600": [8.3, 0.393, 5.9, 0.41, 5.6], "600 to 700": [8.3, 0.323, 4.0, 0.34, 6.7], "700 to 800": [8.1, 0.254, 2.4, 0.3, 11.1], "800 to 900": [7.5, 0.216, 1.5, 0.24, 19.3], "900 to 1000": [6.9, 0.222, 1.1, 0.2, 16.0], "1000 to 1100": [6.3, 0.216, 0.7, 0.17, 12.6], "1100 to 1200": [4.0, 0.197, 0.3, 0.11, 6.9], "1200 to 1300": [2.1, 0.166, 0.1, 0.07, 4.7], "1300 to 1400": [0.8, 0.087, 0.0, 0.04, 2.2], "1400 to 1500": [0.6, 0.052, 0.0, 0.03, 2.0], "1600 to 1700": [0.1, 0.041, 0.0, 0.02, 0.7], "1700 to 1800": [0.1, 0.042, 0.0, 0.02, 0.4], "2000 to 2100": [0.1, 0.013, 0.0, 0.02, 0.4]}}, "dielectric_response": {"method": "Perturbation theory in r²SCAN+rVV10 by our DFT code, on a shifted 2×2×2 mesh, with the ions' part from the harmonic modes at Γ. One soft mode can dominate that part in a cell, so these are medians over every cell.", "known_error": "These weren't themselves checked against measurements. In 356 oxide cells both constants were a median 2% above those of a method in VASP, whose static constant erred by about 25% against measured oxides. That one was 1.6 to 1.8 times too high for five of nine films with much La or Zr, and only 0.4 to 0.6 of the four highest measured constants, those of Nb₂O₅, SrTa₂O₆, LaLuO₃ and a bismuth borate.", "electronic_dielectric_constant": 3.54, "static_dielectric_constant": 8.16, "mean_born_charges_e": {"B": 1.98, "Ca": 2.44, "N": -2.31, "O": -1.97, "Si": 3.25}}, "notes_on_the_results": {"caution": ["In these cells, as last relaxed in r²SCAN+rVV10 by our DFT code, boron has only two neighbours within 2 Å at 2 of 33 sites. The learned potential's fast quench often leaves such atoms, which a real glass needn't have. In r²SCAN+rVV10, cells with them typically have a harmonic mode at 1,800 to 2,100 cm⁻¹, which cells without them lack."]}, "run_times": ["r²SCAN+rVV10 relaxation, perturbation theory with a field and Allen–Feldman sums in our DFT code, 6 runs (97 to 102 atoms): 309 to 372 s each on 16 vCPUs (AMD EPYC)."]}